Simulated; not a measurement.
{"formula": "Cs3Ag2Br7", "space_group": "I4/mmm", "property": "orbital make-up of the electronic states", "method": {"name": "r²SCAN+rVV10, with Löwdin's projections of the states", "program": "our DFT code", "known_error": "In our tests on 61 crystals, our DFT code and VASP agreed within 0.05 eV on a centre and 1 point on a share nine times in ten, but another choice of orbitals often changes a share by 10 to 60% of itself, and typically moves a centre by 0.1 eV, or by 0.3 for an early metal's d and 0.7 for a metal's p."}, "notes": ["Our DFT code projects the states on free atoms' orbitals, made orthogonal by Löwdin's method, and our own script averages over energy, so counts and shares are approximate.", "A shell's centre is the mean energy of the middle 80% of its filled states, over all its element's atoms, and its marks are the means around their 10% and 90% points. Its count includes its share of the bonds, so a formally empty shell has one too.", "Energies are from the Fermi level, and states are counted down to −12 eV, or −17 for Cs 5p and Br 4p. A shell may have gaps between its marks, so its centre is a mean and needn't be a level. Weight in a distant band can pull a mark far out, and the centre too.", "Densities of states are of both spins, and are converged to about 5%, except beside narrow peaks and in dips. Those at the Fermi level are averaged over about 0.1 eV, so beside a steep edge they take in its tail.", "The empty d shell of Cs isn't projected on, though those of Ca, Sr and Ba are. So the other atoms' figures take in part of that weight, and can read up to about a fifth higher than they would beside one of those three.", "The rest of the states lies in shells that aren't named, such as most elements' outer s, or in no orbital, as between the atoms. Most metals' empty p shells aren't projected on, so their neighbours' counts and shares take in part of that weight.", "These states are calculated without spin–orbit coupling, which would split Br 4p and Cs 5p."], "caution": "The crystal's structure or ground state is in some doubt; see the notes after the results.", "values": {"filled_shells": {"Cs 5p": {"electrons_per_atom": 6.0, "centre_eV": -7.11, "lower_mark_eV": -7.2, "upper_mark_eV": -6.9}, "Ag 4d": {"electrons_per_atom": 9.6, "centre_eV": -3.69, "lower_mark_eV": -4.8, "upper_mark_eV": -1.6}, "Br 4p": {"electrons_per_atom": 5.6, "centre_eV": -1.84, "lower_mark_eV": -4.2, "upper_mark_eV": -0.8}}, "states_at_the_fermi_level_per_eV_per_atom": 0.19, "mean_states_per_eV_per_atom_in_ranges_from_the_fermi_level": {"−1.5 to 0 eV": 1.06, "−0.3 to 0 eV": 0.2, "0 to 0.3 eV": 0.21, "0 to 1.5 eV": 0.11}, "shares_at_the_fermi_level_percent": {"Br 4p": 70, "Ag 4d": 27, "the rest": 3}, "states_at_the_fermi_level_per_eV_per_atom_of_its_element": {"Ag 4d": 0.3, "Br 4p": 0.23}}, "structure": {"cell": {"a": 5.393, "c": 27.989}, "sites": [["Cs", "2a", 0, 0, 0], ["Cs", "4e", 0, 0, 0.1803], ["Ag", "4e", 0, 0, 0.4045], ["Br", "2b", 0, 0, 0.5], ["Br", "4e", 0, 0, 0.3082], ["Br", "8g", 0, 0.5, 0.0918]], "relaxed_in": "r²SCAN+rVV10", "starting_structure": "a calculated one from the Alexandria database"}, "ground_state": {"method": "r²SCAN+rVV10", "program": "our DFT code", "energy_above_hull_meV_per_atom": 6, "magnetic_order": "none"}, "notes_on_the_results": {"notes": ["Within 1.5 eV of the Fermi level the density of states, per eV and atom and averaged over about 0.1 eV, is highest (2.53) at the lower end of that range. Within 1.5 eV of the Fermi level it is lowest (0.000) at the upper end of that range.", "The remaining notes are on the crystal's structure and ground state.", "By the formula's charges, there are holes on its Ag or its anions, which r²SCAN+rVV10 may spread too far. So the real crystal may have moments or a gap, as most other salts with such holes do in our calculations."]}, "run_times": {"this_property": ["Our DFT code, r²SCAN+rVV10 single point with density of states (12 atoms, 7×7×7 k-mesh, 13×13×13 k-mesh for the density of states): 71 s on 16 vCPUs (Intel Xeon)."]}}